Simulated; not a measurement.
{"formula": "Hf3Zr3MnSb2", "space_group": "P-62m", "property": "plasma frequency and Fermi velocity", "method": {"name": "r²SCAN", "program": "The DFT code and BoltzTraP2 26.3.1", "known_error": "In our tests on 28 metals, its plasma frequencies missed the measured ones by 13% in the median and were mostly too high, most of all in the magnets Fe and FeSn, at 1.7 and 2.6 times the measured."}, "notes": ["BoltzTraP2 interpolated the bands from 258 irreducible k-points. The sums over the Fermi surface are at 300 K, without spin–orbit coupling. The plasma frequency is Drude's, unscreened. All electrons are taken to have one mean free path λ, which isn't calculated. Correlations that make electrons heavier are left out.", "These are the figures of the magnetic order that is given, and can change much with that order.", "The remaining notes are on the crystal's structure and ground state.", "r²SCAN can give a metal moments that are too large, or that the real one lacks, and can choose the wrong order."], "caution": "Some of these results are doubtful; see the notes after them.", "structure": {"cell": {"a": 7.686, "c": 3.763}, "sites": [["Hf", "3f", 0.2396, 0, 0], ["Zr", "3g", 0.5997, 0, 0.5], ["Mn", "1b", 0, 0, 0.5], ["Sb", "2c", "1/3", "2/3", 0]], "relaxed_in": "r²SCAN", "starting_structure": "a calculated one from the Open Quantum Materials Database"}, "values": {"plasma_frequency_eV": 2.08, "rms_fermi_velocity_1e5_m_per_s": 2.9, "resistivity_times_mean_free_path_1e-16_ohm_m2": 34.9, "lowest_plasma_frequency_eV": 0.95, "highest_plasma_frequency_eV": 3.34, "resistivity_times_mean_free_path_along_best_axis_1e-16_ohm_m2": 13.7, "resistivity_times_mean_free_path_along_worst_axis_1e-16_ohm_m2": 156}, "ground_state": {"method": "r²SCAN", "program": "dft", "energy_above_hull_meV_per_atom": 0, "magnetic_order": "antiferromagnetic"}, "notes_on_the_results": {"notes": ["The plasma frequency is 0.95 eV in the ab plane and 3.34 along c, with a root mean square of 2.08. On their own k-mesh, these sums have 0.42 states per eV and atom at the Fermi level.", "The resistivity times λ is 156 × 10⁻¹⁶ Ω m² in the ab plane and 13.7 along c, with a harmonic mean of 34.9.", "Its free electrons move almost only along one direction. Such a metal often opens a gap by a Peierls distortion, which needs a larger cell or less symmetry than the relaxation allows."]}, "run_times": {"this_property": ["r²SCAN single point with band energies, 5 runs (18 atoms, 312 k-points, spin-polarised): from 98 s (bands at 48 k-points) to 5.7 min (bands at 320 k-points) on 16 vCPUs (AMD EPYC), summing to 20 min.", "BoltzTraP2, band interpolation and Boltzmann transport, 3 runs (18 atoms, 22 bands): from 4 s (258 irreducible k-points) to 5 s (112 irreducible k-points) on 4 vCPUs (AMD EPYC), summing to 14 s.", "Together these used 5.5 vCPU-hours."]}}